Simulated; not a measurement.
{"formula": "Sc2Mg3Ag4", "space_group": "P-3m1", "property": "electric field gradients and quadrupole couplings", "method": {"name": "r²SCAN", "program": "dft", "known_error": "In our tests on 74 crystals, 83 quadrupole couplings of various elements lay typically 10% from the measured ones, and within 25% four times in five, though small ones can be far off."}, "notes": ["The gradients are for atoms at rest. Vzz is the tensor's principal value of largest size. A coupling is the size of eQVzz/h, for the isotope's tabulated quadrupole moment Q (Stone, IAEA, INDC(NDS)-0833, 2021). A site's number counts its element's sites in the structure's order."], "caution": "Some of these results are doubtful; see the notes after them.", "structure": {"cell": {"a": 4.749, "c": 8.908}, "sites": [["Sc", "2d", "1/3", "2/3", 0.2134], ["Mg", "1a", 0, 0, 0], ["Mg", "2d", "1/3", "2/3", 0.5757], ["Ag", "2c", 0, 0, 0.342], ["Ag", "2d", "1/3", "2/3", 0.8935]], "relaxed_in": "r²SCAN", "starting_structure": "a calculated one from the Alexandria database"}, "values": {"sites": {"Sc": {"Vzz_1e21_V_per_m2": 0.5, "asymmetry": 0.0, "Vzz_axis": "along c (towards a neighbouring Ag)", "isotope": "45Sc", "quadrupole_coupling_size_MHz": 2.68, "highest_NQR_line_MHz": 0.574}, "Mg1": {"Vzz_1e21_V_per_m2": 0.55, "asymmetry": 0.0, "isotope": "25Mg", "quadrupole_coupling_size_MHz": 2.65, "highest_NQR_line_MHz": 0.794}, "Mg2": {"Vzz_1e21_V_per_m2": -0.01}, "Ag1": {"Vzz_1e21_V_per_m2": -0.85, "asymmetry": 0.0}, "Ag2": {"Vzz_1e21_V_per_m2": null}}}, "ground_state": {"method": "r²SCAN", "program": "dft", "energy_above_hull_meV_per_atom": 30, "magnetic_order": "none"}, "notes_on_the_results": {"notes": ["In 10²¹ V/m², Vzz comes out as −0.17 (asymmetry 0.00) at Ag2. That isn't given as a value, since it changes much with the k-points.", "At Mg1, Mg2 and Ag1, a coarser mesh of k-points may change the gradient by up to a quarter, or by 0.04 × 10²¹ V/m² where it is small.", "At Mg2 the asymmetry comes out as 0.00, and 25Mg's coupling and highest NQR line as 0.039 and 0.012 MHz. Only Vzz is given as a value, and it shows only that the gradient is near zero, since in a metal so small a one may be mostly the k-mesh's noise."]}, "run_times": {"this_property": ["r²SCAN single point with electric field gradients, 2 runs (9 atoms): 10 s (1,344 k-points) and 17 s (2,601 k-points) on 16 vCPUs (AMD EPYC)."]}}